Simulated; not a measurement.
{"formula": "FeSi", "space_group": "P2_13", "property": "the optical frequencies, with the atoms that move in each", "method": {"name": "lattice dynamics at Γ, starting from the crystal as relaxed in HSE06+D3", "program": "Our DFT code for the ground state", "in_general": "The harmonic frequencies at the zone centre of the primitive cell are calculated in the ground state's own method and magnetic order, for a metal or an insulator. They leave out the longitudinal shift, anharmonicity and the rest of the zone, so they can't show that a crystal is stable. Against 15 or more crystals' measurements, r²SCAN's and HSE06's highest frequency was typically 2 or 3% off, more if soft. Our DFT code gives the force constants, or VASP the forces on displaced atoms, from which our own scripts take them. The scripts impose the crystal's symmetry and the acoustic sum rule, and find the modes."}, "values": {"lowest_optical_vibration_at_Γ_in_cm⁻¹": null, "highest_vibration_at_Γ_without_the_longitudinal_shift_in_cm⁻¹": null}, "structure": {"cell": {"a": 4.427}, "sites": [["Fe", "4a", 0.1101, 0.1101, 0.1101], ["Si", "4a", 0.4037, 0.4037, 0.4037]], "relaxed_in": "HSE06+D3", "starting_structure": "a calculated one from the Materials Project"}, "notes_on_the_results": {"notes": ["Optical vibrations: no result. Its electrons found their state only from a start with a U, so the response's own runs could settle in another."]}}